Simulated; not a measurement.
{"formula": "Sc3Cu2Ga7", "space_group": "R-3m", "property": "relaxed structure and formation energy", "method": {"name": "r²SCAN", "program": "dft", "known_error": "On alloys and other crystals with few anions or none in our tests, it missed measured formation enthalpies by 0.05 eV per atom and volumes by 1.5% on average. Its competing phases and elements may have used any of our builds. Put on one zero, their energies agreed within 0.13 meV per atom in nine of ten, but about one magnetic run in fifty ended in another state."}, "notes": ["A learned potential took the relaxation's first steps, and DFT finished it. No distortion of lower symmetry was looked for, except any that an order of spins or orbitals brings, so the crystal may be unstable against one.", "The hull is built from a list of measured and predicted phases of these elements, in the same method. Most of those were relaxed by a learned potential and then loosely by DFT, which in a few left the potential's cell as it was.", "In our tests the cohesive energies of 22 transition metals missed by 0.4 eV per atom on average, and a compound carries its elements' errors in proportion.", "The states at the Fermi level are averaged over about 0.1 eV.", "A label such as Sc1 counts that element's sites, in the structure's order.", "The formation energy is relative to hcp Sc (ferromagnetic in r²SCAN, unlike the real metal; the moments lower that metal by about 40 meV per Sc atom), fcc Cu and α-Ga.", "Our list of phases has no other structure of this formula, so none was compared."], "values": {"formation_energy_eV_per_atom": -0.446, "energy_above_hull_meV_per_atom": 69, "cohesive_energy_eV_per_atom": 3.76, "band_gap_eV": 0.0, "states_at_fermi_level_per_eV_per_atom": 0.31, "unenhanced_sommerfeld_coefficient_mJ_per_K2_per_mol_of_atoms": 0.73, "density_g_per_cm3": 6.39, "volume_Å3_per_atom": 16.23, "magnetic_order": "none", "dimensions_of_bonding": 3, "is_polar": false, "nearest_neighbours_Å": {"Cu–Ga": 2.47, "Ga–Ga": 2.55, "Sc–Cu": 3.03, "Sc–Ga": 3.03}, "neighbours": {"Sc1": "6 Cu at 3.03 Å, 12 Ga at 3.29 Å and 2 Sc at 3.49 Å", "Sc2": "12 Ga (6 at 3.03, 3 at 3.05 and 3 at 3.09 Å) and 4 Sc (3 at 3.25 and 1 at 3.49 Å)", "Cu": "6 Ga (3 at 2.47 and 3 at 2.53 Å), 3 Sc at 3.03 Å and 3 Cu at 3.04 Å", "Ga1": "6 Ga at 2.61 Å and 6 Sc at 3.09 Å [icosahedron]", "Ga2": "2 Cu at 2.47 and 2.53 Å, 5 Ga (2 at 2.55, 1 at 2.61 and 2 at 2.70 Å) and 5 Sc (2 at 3.03, 1 at 3.05 and 2 at 3.29 Å) [icosahedron]"}, "lowest_mixture_of_other_formulas": [{"formula": "ScCuGa2", "space_group": "Cmcm", "share_of_atoms": 0.667, "formation_energy_eV_per_atom": -0.516, "structure_is_from": "Alexandria"}, {"formula": "ScGa3", "space_group": "Pm-3m", "share_of_atoms": 0.333, "formation_energy_eV_per_atom": -0.513, "structure_is_from": "the Materials Project"}], "energy_above_that_mixture_meV_per_atom": 69}, "structure": {"cell": {"a": 5.254, "c": 24.443}, "sites": [["Sc", "3a", 0, 0, 0], ["Sc", "6c", 0, 0, 0.1427], ["Cu", "6c", 0, 0, 0.3362], ["Ga", "3b", 0, 0, 0.5], ["Ga", "18h", 0.162, 0.838, 0.2521]], "relaxed_in": "r²SCAN", "before_relaxation": {"source": "a calculated one from the Alexandria database", "space_group": "R-3m", "cell": {"a": 5.31, "c": 24.726}, "sites": [["Sc", "3a", 0, 0, 0], ["Sc", "6c", 0, 0, 0.1429], ["Cu", "6c", 0, 0, 0.3362], ["Ga", "3b", 0, 0, 0.5], ["Ga", "18h", 0.1619, 0.8381, 0.252]]}}, "notes_on_the_results": {"notes": ["No lower state came from starting with parallel or opposed spins."]}, "run_times": {"relaxation_and_ground_state": ["The learned potential PET-MAD, first guess at the structure, which DFT may not use (12 atoms): 11 s on 4 vCPUs (AMD EPYC).", "r²SCAN single point, 9 runs (12 atoms): from 12 s (200 k-points, light settings) to 61 s (196 k-points, spin-polarised, light settings) on 4 vCPUs (Intel Xeon), summing to 4.3 min.", "r²SCAN single point, 3 runs (24 atoms, spin-polarised, light settings): from 12 s (98 k-points) to 30 s (100 k-points) on 16 vCPUs, summing to 72 s.", "r²SCAN relaxation (12 atoms, 196 k-points, 5 steps): 5 s on 16 vCPUs (AMD EPYC).", "r²SCAN single point with band energies (12 atoms, 256 k-points, bands at 150 k-points): 24 s on 16 vCPUs (Intel Xeon).", "Together these used 45 vCPU-minutes."]}}